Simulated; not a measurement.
{"material": "amorphous SiO₂/largely crystalline HfO₂ with an oxide layer of 75% Y and 25% La", "family": "dipole layers between amorphous silica and largely crystalline hafnia", "design": {"dopant": "Y", "codopant": "La", "share": 25}, "added_cations_1e14_per_cm2": {"La": 1.81, "Y": 5.44}, "method": "Learned potentials made this structure. NEP89 quenched the two films, and PET-MAD relaxed them, and then, with every mass set to 25 u, melted the middle of the stack at 5000 K, held it at 3200 K for 4.5 ps, cooled it to 1400 K in 9 ps and then to 100 K, and relaxed it. r²SCAN at 500 eV (PAW, Γ point, dipole correction) then relaxed it for up to 12 steps, towards 0.12 eV/Å. Atoms tagged 0 stayed where the potentials put them, and those tagged 2 moved as one body. The undoped stacks' and crystalline oxides' values were calculated beforehand in the DFT code, with the same PAW files. A threshold shift is the vacuum step of a blank, which is the same stack with a layer of HfO₂, less this stack's.", "check_against_measurements": "This method missed its check: for six elements, differences between mean shifts were 0.32 V off, where 0.25 was allowed and predicting no change gives 0.44. That supports a large change's direction, and not its size. The other quantities are unchecked. Measured with Y alone, in other stacks: −0.14 V for 0.1 nm of its oxide, and −0.22 V for 0.7 nm (Zheng et al., IEEE Transactions on Electron Devices, 2022).", "limits": "There is no silicon channel, gate metal or fixed charge, and the layer was put at the interface by hand. The potentials have no explicit long-range electrostatics. PET-MAD's energies favour large dipoles more than r²SCAN's do, so it probably exaggerates differences between layers. The slab's free faces can set its gap. The melt's height is fixed by an assumed volume for each oxide, which the added thickness mostly repeats.", "note": "This is one small glass. Its step scatters from glass to glass by 0.6 to 1.2 V, depending on the layer, so only the mean of many is a prediction. A state's shares are as the DFT code divides it among the atoms, and another division would give other shares.", "zero_of_the_shifts": "The blank only adds HfO₂ to HfO₂, which should shift nothing, yet its vacuum step lies 0.26 ± 0.05 V from that of the stack with no layer, for an unknown cause. So the zero of these shifts is unsure by about that much, and those from the blank were mostly more negative than the measured ones.", "threshold_shift_of_all_cells_V": {"mean": -0.357, "standard_error": 0.072, "cells": 128, "mean_from_the_stack_with_no_layer": -0.092}, "r2SCAN": {"vacuum_step_hafnia_less_silica_eV": -1.522, "slab_gap_eV": 4.292, "highest_filled_state_shares": {"Si": 0.03, "O": 0.95, "Hf": 0.0, "Y": 0.0, "La": 0.02}, "lowest_empty_state_shares": {"Si": 0.0, "O": 0.4, "Hf": 0.6, "Y": 0.0, "La": 0.0}, "threshold_shift_V": 0.256, "largest_force_left_eV_per_angstrom": 0.116, "dopants": {"La": {"effective_coordination_number": 4.68, "oxygen_bond_angstrom": 2.389, "share_of_its_oxygens_on_Si": 0.82, "share_of_its_oxygens_on_Hf": 0.18}, "Y": {"effective_coordination_number": 5.13, "oxygen_bond_angstrom": 2.272, "share_of_its_oxygens_on_Si": 0.52, "share_of_its_oxygens_on_Hf": 0.52}}, "Si_O_Si_bridges": 40, "oxygens_on_one_Si": 16, "O_O_bonds": 0}, "structure_from_the_learned_potentials": {"cell_angstrom": [10.5, 10.5, 29.0], "elements": "Si O Si O O O O O O Si O O Si O O O Si O O O Si O O O Si O O O O O Si O Si Si Si Si Si Si O O O O O Si Si O O O Si O O Si O Si Si O O Si O Si O O O O Si O O O O O Si O O O O Hf O O O O Hf O O Hf O Hf Hf O O O O O Hf O Hf O Hf O Hf Hf Hf O Hf O Hf O Hf O Hf O O Hf O O Hf O Hf O O O O O O Hf Hf Hf Hf O O O O Hf O O O O O O O O O Hf O O Y O O O O Y Y O Y O O O Y O La La O O O Y", "tags": "11010110011110111000000011111010111100011100100100101001100110111001000112222112122212121111211211121212221122211211221112111221122222221111221211111111111111111111", "positions_angstrom": [[0.38, 5.628, 14.644], [8.577, 3.356, 12.228], [9.562, 9.841, 6.332], [9.276, 5.821, 14.538], [8.583, 8.67, 5.724], [4.556, 1.684, 13.959], [4.147, 1.909, 16.444], [3.155, 3.699, 7.887], [9.185, 4.072, 5.627], [5.189, 6.112, 13.019], [2.598, 0.496, 9.67], [7.867, 9.16, 10.378], [8.073, 7.821, 9.422], [2.905, 9.26, 7.62], [4.144, 9.017, 10.194], [3.582, 2.759, 10.918], [2.854, 9.444, 9.259], [1.441, 1.63, 7.323], [7.373, 2.01, 5.807], [2.531, 6.176, 7.337], [7.741, 3.559, 6.258], [5.068, 5.57, 7.617], [2.299, 7.861, 5.396], [6.284, 1.317, 8.078], [2.254, 1.82, 10.561], [1.368, 2.83, 9.622], [9.696, 7.757, 9.123], [4.76, 4.829, 12.019], [2.618, 8.887, 19.264], [8.574, 0.166, 7.349], [5.74, 0.712, 13.375], [7.752, 3.458, 7.914], [4.316, 8.744, 11.804], [6.858, 2.59, 8.967], [4.498, 4.056, 10.602], [7.985, 1.964, 11.718], [7.122, 0.737, 6.822], [2.515, 6.272, 5.719], [0.587, 4.054, 7.342], [6.623, 5.831, 13.691], [6.501, 1.673, 12.336], [3.637, 5.269, 9.815], [2.121, 0.061, 5.419], [1.067, 1.28, 5.754], [8.837, 9.531, 11.648], [4.037, 5.784, 5.242], [10.129, 0.573, 5.419], [1.75, 8.336, 9.69], [3.575, 5.255, 8.171], [0.416, 9.106, 6.844], [5.745, 3.551, 9.707], [7.108, 8.424, 6.423], [0.984, 4.658, 13.459], [5.492, 5.781, 6.056], [1.964, 9.177, 6.294], [8.801, 0.596, 12.094], [5.241, 7.405, 12.003], [1.657, 3.068, 8.059], [7.347, 8.009, 7.982], [4.806, 2.732, 15.232], [7.693, 6.504, 10.255], [6.373, 9.893, 6.264], [5.018, 9.976, 12.606], [0.398, 6.638, 11.225], [0.304, 7.974, 10.284], [0.985, 2.749, 5.045], [1.237, 5.369, 5.171], [7.82, 2.007, 10.102], [6.233, 7.219, 5.79], [6.572, 4.59, 5.73], [0.334, 4.105, 5.742], [1.564, 1.483, 11.938], [9.657, 1.788, 18.078], [2.338, 8.148, 22.135], [0.575, 3.215, 23.95], [4.087, 7.034, 22.422], [5.833, 5.628, 21.936], [7.516, 4.539, 19.581], [5.537, 9.167, 18.845], [7.592, 0.408, 23.887], [6.071, 0.44, 19.7], [4.083, 3.219, 23.948], [0.582, 0.406, 23.893], [4.081, 1.783, 22.423], [3.703, 3.866, 14.889], [0.587, 7.032, 22.428], [9.138, 5.627, 19.873], [7.579, 3.217, 23.946], [7.685, 7.118, 20.302], [3.78, 7.609, 16.531], [1.785, 0.1, 14.985], [2.286, 6.452, 18.284], [9.33, 4.367, 23.523], [0.647, 6.746, 20.328], [5.59, 5.103, 19.646], [2.326, 0.371, 21.938], [9.369, 0.726, 19.762], [0.198, 4.414, 19.313], [3.908, 2.566, 18.294], [2.329, 4.366, 23.523], [2.115, 0.243, 19.812], [5.831, 2.899, 22.128], [0.768, 7.919, 18.548], [4.08, 5.658, 23.889], [0.577, 1.781, 22.421], [4.094, 8.466, 23.95], [7.439, 8.009, 18.456], [9.191, 0.146, 16.038], [5.832, 4.368, 23.517], [7.587, 8.467, 23.948], [5.838, 8.151, 22.126], [4.118, 7.779, 18.496], [3.904, 3.935, 20.059], [9.33, 5.627, 21.942], [2.187, 5.124, 19.8], [2.138, 1.061, 18.023], [9.34, 9.619, 23.519], [9.341, 8.149, 22.134], [4.047, 1.168, 20.006], [4.849, 4.384, 17.762], [6.023, 1.725, 18.23], [0.592, 8.464, 23.955], [7.91, 9.952, 18.962], [0.655, 0.359, 16.598], [0.163, 3.554, 17.382], [7.583, 1.783, 22.417], [5.84, 9.616, 23.518], [0.227, 9.745, 19.274], [7.521, 7.655, 16.423], [5.835, 0.374, 21.936], [7.578, 5.66, 23.895], [7.587, 7.034, 22.422], [4.084, 0.408, 23.891], [2.328, 2.895, 22.138], [9.336, 0.374, 21.932], [2.324, 5.623, 21.94], [9.376, 7.065, 18.361], [0.644, 1.575, 20.371], [4.056, 6.572, 20.201], [0.878, 5.121, 16.113], [0.581, 5.656, 23.9], [2.339, 9.617, 23.523], [7.628, 1.583, 20.372], [9.329, 2.901, 22.13], [2.565, 8.568, 14.917], [3.926, 6.354, 14.013], [1.188, 7.015, 14.296], [2.904, 8.426, 12.56], [1.011, 8.777, 16.744], [2.207, 6.26, 12.388], [7.467, 5.401, 15.735], [8.755, 3.917, 16.741], [3.211, 5.374, 16.387], [2.264, 3.816, 17.998], [6.347, 3.218, 15.455], [6.633, 0.214, 14.638], [8.116, 9.152, 14.922], [0.662, 2.306, 15.909], [1.977, 2.29, 13.949], [8.641, 5.624, 12.083], [8.49, 8.565, 12.906], [10.368, 9.238, 11.197], [5.901, 6.644, 18.332], [7.719, 1.884, 16.705]]}, "structure_after_r2SCAN": {"cell_angstrom": [10.5, 10.5, 29.0], "elements": "Si O Si O O O O O O Si O O Si O O O Si O O O Si O O O Si O O O O O Si O Si Si Si Si Si Si O O O O O Si Si O O O Si O O Si O Si Si O O Si O Si O O O O Si O O O O O Si O O O O Hf O O O O Hf O O Hf O Hf Hf O O O O O Hf O Hf O Hf O Hf Hf Hf O Hf O Hf O Hf O Hf O O Hf O O Hf O Hf O O O O O O Hf Hf Hf Hf O O O O Hf O O O O O O O O O Hf O O Y O O O O Y Y O Y O O O Y O La La O O O Y", "tags": "11010110011110111000000011111010111100011100100100101001100110111001000112222112122212121111211211121212221122211211221112111221122222221111221211111111111111111111", "positions_angstrom": [[0.261, 5.364, 14.437], [8.361, 3.173, 12.381], [9.562, 9.841, 6.332], [9.195, 5.73, 14.38], [8.583, 8.67, 5.724], [4.415, 1.573, 13.671], [3.83, 1.816, 16.091], [3.155, 3.699, 7.887], [9.185, 4.072, 5.627], [5.191, 5.999, 12.86], [2.515, 0.447, 9.631], [7.894, 9.12, 10.329], [8.095, 7.774, 9.394], [2.905, 9.26, 7.62], [4.133, 9.013, 10.142], [3.526, 2.666, 10.84], [2.824, 9.411, 9.236], [1.441, 1.63, 7.323], [7.373, 2.01, 5.807], [2.531, 6.176, 7.337], [7.741, 3.559, 6.258], [5.068, 5.57, 7.617], [2.299, 7.861, 5.396], [6.284, 1.317, 8.078], [2.176, 1.762, 10.516], [1.315, 2.823, 9.606], [9.712, 7.704, 9.079], [4.734, 4.662, 11.976], [2.297, 8.589, 19.04], [8.574, 0.166, 7.349], [5.605, 0.556, 13.231], [7.752, 3.458, 7.914], [4.234, 8.565, 11.704], [6.876, 2.568, 8.957], [4.458, 3.943, 10.549], [7.913, 1.815, 11.688], [7.122, 0.737, 6.822], [2.515, 6.272, 5.719], [0.587, 4.054, 7.342], [6.656, 5.77, 13.462], [6.399, 1.34, 12.082], [3.612, 5.217, 9.819], [2.121, 0.061, 5.419], [1.067, 1.28, 5.754], [8.864, 9.446, 11.602], [4.037, 5.784, 5.242], [10.129, 0.573, 5.419], [1.756, 8.261, 9.62], [3.575, 5.255, 8.171], [0.416, 9.106, 6.844], [5.728, 3.487, 9.675], [7.108, 8.424, 6.423], [0.729, 4.447, 13.158], [5.492, 5.781, 6.056], [1.964, 9.177, 6.294], [8.817, 0.508, 12.052], [5.167, 7.231, 11.784], [1.657, 3.068, 8.059], [7.347, 8.009, 7.982], [4.576, 2.646, 14.924], [7.719, 6.443, 10.201], [6.373, 9.893, 6.264], [4.919, 9.694, 12.672], [0.44, 6.515, 11.122], [0.328, 7.882, 10.238], [0.985, 2.749, 5.045], [1.237, 5.369, 5.171], [7.886, 2.029, 10.074], [6.233, 7.219, 5.79], [6.572, 4.59, 5.73], [0.334, 4.105, 5.742], [1.432, 1.4, 11.849], [9.309, 1.555, 17.858], [2.054, 7.796, 21.848], [0.291, 2.862, 23.663], [3.803, 6.682, 22.134], [5.548, 5.276, 21.648], [7.242, 4.246, 19.273], [5.252, 8.904, 18.577], [7.307, 0.056, 23.599], [5.786, 0.176, 19.398], [3.799, 2.866, 23.661], [0.297, 0.053, 23.605], [3.796, 1.431, 22.136], [3.458, 3.752, 14.536], [0.303, 6.679, 22.141], [8.868, 5.323, 19.582], [7.294, 2.865, 23.658], [7.413, 6.798, 20.039], [3.568, 7.437, 16.334], [1.581, -0.146, 14.862], [2.01, 6.182, 17.985], [9.045, 4.015, 23.236], [0.362, 6.465, 20.035], [5.316, 4.81, 19.365], [2.041, 0.019, 21.651], [9.067, 0.433, 19.466], [-0.073, 4.11, 19.089], [3.622, 2.297, 18.004], [2.045, 4.014, 23.236], [1.862, -0.036, 19.526], [5.546, 2.547, 21.841], [0.49, 7.63, 18.238], [3.795, 5.306, 23.602], [0.292, 1.429, 22.134], [3.809, 8.114, 23.662], [7.144, 7.724, 18.224], [8.928, -0.191, 15.89], [5.548, 4.016, 23.23], [7.302, 8.115, 23.66], [5.553, 7.799, 21.839], [3.84, 7.52, 18.282], [3.656, 3.617, 19.782], [9.046, 5.275, 21.655], [1.932, 4.832, 19.504], [1.948, 0.813, 17.756], [9.056, 9.267, 23.232], [9.056, 7.797, 21.847], [3.772, 0.88, 19.748], [4.538, 4.172, 17.491], [5.721, 1.421, 17.896], [0.307, 8.112, 23.668], [7.622, 9.636, 18.757], [0.374, -0.004, 16.453], [-0.097, 3.25, 17.161], [7.298, 1.431, 22.13], [5.555, 9.264, 23.231], [-0.03, 9.559, 18.729], [7.232, 7.404, 16.215], [5.55, 0.022, 21.648], [7.294, 5.308, 23.608], [7.302, 6.682, 22.135], [3.799, 0.056, 23.604], [2.044, 2.543, 21.851], [9.051, 0.022, 21.644], [2.039, 5.271, 21.652], [9.094, 6.764, 18.078], [0.36, 1.229, 20.09], [3.74, 6.246, 19.939], [0.713, 4.705, 15.846], [0.297, 5.304, 23.613], [2.054, 9.264, 23.236], [7.337, 1.301, 20.084], [9.045, 2.549, 21.842], [2.442, 8.394, 14.698], [3.98, 6.25, 13.895], [1.276, 6.633, 14.215], [2.805, 8.18, 12.38], [0.783, 8.416, 16.432], [2.216, 5.956, 12.257], [7.333, 5.208, 15.493], [8.546, 3.694, 16.48], [3.01, 5.217, 16.097], [1.984, 3.536, 17.776], [6.098, 3.128, 15.213], [6.508, 0.2, 14.544], [7.819, 8.91, 14.755], [0.286, 1.933, 15.734], [1.719, 2.052, 13.918], [8.713, 5.41, 11.923], [8.476, 8.454, 12.817], [10.397, 9.129, 11.18], [5.605, 6.39, 18.112], [7.466, 1.659, 16.365]]}, "run_times": ["melt and quench of 2 cells with the learned potential PET-MAD, 64 runs (164 atoms): 2,254 to 5,238 s each on 4 vCPUs (AMD EPYC, Intel Xeon).", "r²SCAN relaxation, 128 runs (164 atoms): 128 to 759 s each on 16 vCPUs (AMD EPYC, Intel Xeon).", "HSE06 single point, 4 runs (164 atoms): 476 to 512 s each on 16 vCPUs (AMD EPYC)."]}